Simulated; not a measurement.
{"formula": "NaBiCdO4", "space_group": "Imma", "property": "relaxed structure and formation energy", "method": {"name": "r²SCAN", "program": "dft", "known_error": "On oxides and halides in our tests, it missed measured formation enthalpies by 0.07 eV per atom and volumes by 1% on average. Its competing phases and elements may have used any of our builds. Put on one zero, their energies agreed within 0.13 meV per atom in nine of ten, but about one magnetic run in fifty ended in another state."}, "notes": ["A learned potential took the relaxation's first steps, and DFT finished it. No distortion of lower symmetry was looked for, except any that an order of spins or orbitals brings, so the crystal may be unstable against one.", "The values with spin–orbit coupling rest on a further run, with no atom moved. All the others leave it out. In our tests on four compounds of Pb, formation energies lay 0.12 eV per atom below measured enthalpies on average without the coupling, and 0.03 below with it.", "The hull is built from a list of measured and predicted phases of these elements, in the same method. Most of those were relaxed by a learned potential and then loosely by DFT, which in a few left the potential's cell as it was.", "Without spin–orbit coupling, which lowers free atoms of Tl, Pb, Bi and Po, the cohesive energy is too high.", "A label such as O1 counts that element's sites, in the structure's order.", "The formation energy is relative to bcc Na, rhombohedral Bi, hcp Cd and O₂ molecules.", "Our list of phases has no other structure of this formula, so none was compared.", "The gap of an oxide of Zn, Cd, In or tetravalent Sn in r²SCAN is often half the real one."], "structure": {"cell": {"a": 6.602, "b": 6.674, "c": 9.599}, "sites": [["Na", "4e", 0, 0.25, 0.6106], ["Bi", "4c", 0.25, 0.25, 0.25], ["Cd", "4a", 0, 0, 0], ["O", "8h", 0, 0.036, 0.248], ["O", "8i", 0.2324, 0.25, 0.0366]], "relaxed_in": "r²SCAN", "before_relaxation": {"source": "a calculated one from the Alexandria database", "space_group": "Imma", "cell": {"a": 6.693, "b": 6.775, "c": 9.783}, "sites": [["Na", "4e", 0, 0.25, 0.6092], ["Bi", "4c", 0.25, 0.25, 0.25], ["Cd", "4a", 0, 0, 0], ["O", "8h", 0, 0.035, 0.2484], ["O", "8i", 0.2318, 0.25, 0.0357]]}}, "values": {"formation_energy_eV_per_atom": -1.265, "energy_above_hull_meV_per_atom": 16, "cohesive_energy_eV_per_atom": 3.52, "band_gap_eV": 0.89, "gap_is_direct": false, "least_direct_gap_eV": 0.9, "density_g_per_cm3": 6.41, "volume_Å3_per_atom": 15.1, "magnetic_order": "none", "formation_energy_with_spin_orbit_eV_per_atom": -1.199, "band_gap_with_spin_orbit_eV": 0.91, "least_direct_gap_with_spin_orbit_eV": 0.92, "dimensions_of_bonding": 3, "is_polar": false, "nearest_neighbours_Å": {"Bi–O": 2.05, "Na–O": 2.26, "Cd–O": 2.29}, "neighbours": {"Na": "4 O (2 at 2.26 and 2 at 2.34 Å) [NaO₄ tetrahedron, angles 103 to 111°]", "Bi": "6 O (2 at 2.05 and 4 at 2.18 Å) [BiO₆ octahedron, angles 82 to 98°]", "Cd": "6 O (4 at 2.29 and 2 at 2.39 Å) [CdO₆ octahedron, angles 77 to 103°]", "O1": "2 Bi at 2.18 Å, 1 Na at 2.34 Å and 1 Cd at 2.39 Å", "O2": "1 Bi at 2.05 Å, 1 Na at 2.26 Å and 2 Cd at 2.29 Å"}, "shortest_distances_of_other_pairs_Å": {"Bi–Bi": 3.3, "Cd–Cd": 3.34, "Bi–Cd": 3.36, "Na–Bi": 3.83, "Na–Cd": 3.85, "Na–Na": 3.95}, "lowest_mixture_of_other_formulas": [{"formula": "Bi2Cd4O9", "space_group": "P-3c1", "share_of_atoms": 0.357, "formation_energy_eV_per_atom": -1.134, "structure_is_from": "Alexandria"}, {"formula": "NaBiO3", "space_group": "R-3", "share_of_atoms": 0.357, "formation_energy_eV_per_atom": -1.276, "structure_is_from": "the Materials Project"}, {"formula": "Na3BiCd2O6", "space_group": "C2/m", "share_of_atoms": 0.286, "formation_energy_eV_per_atom": -1.471, "structure_is_from": "Alexandria"}], "energy_above_that_mixture_meV_per_atom": 16}, "notes_on_the_results": {"notes": ["Through its 4 O, Na shares corners with 6 Bi and 6 Cd. Through its 6 O, Bi shares edges with 2 Bi and 4 Cd, and corners with 6 Na. Through its 6 O, Cd shares edges with 4 Bi and 2 Cd, and corners with 6 Na.", "The relaxed crystal is itself among the listed phases, one from Alexandria.", "No moments survive from a start with parallel spins.", "The band gap is indirect, from the zone-boundary point k = (0.5, 0, 0.5) to Γ. The least direct gap lies at Γ. Here k is in the reciprocal axes of the conventional cell."]}, "run_times": {"relaxation_and_ground_state": ["The learned potential PET-MAD, first guess at the structure, which DFT may not use (14 atoms): 13 s on 4 vCPUs (Intel Xeon).", "r²SCAN single point, 4 runs (14 atoms): from 8 s (48 k-points, spin-polarised) to 21 s (200 k-points) on 4 vCPUs, summing to 57 s.", "r²SCAN relaxation (14 atoms, 108 k-points, 5 steps): 13 s on 4 vCPUs (Intel Xeon 6975P-C).", "r²SCAN single point with band energies (14 atoms, 5×5×5 k-mesh, bands at 96 k-points): 9 s on 16 vCPUs (AMD EPYC).", "r²SCAN single point with band energies (14 atoms, 5×5×5 k-mesh, bands at 9 k-points): 14 s on 4 vCPUs (AMD EPYC).", "r²SCAN+SOC single point with band energies (14 atoms, 72 k-points, bands at 10 k-points): 10 s on 16 vCPUs (AMD EPYC).", "Together these used 12 vCPU-minutes."]}}